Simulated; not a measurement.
{"what": "The passage of one Cr atom through monolayer 1H-MoS₂ with a vacancy of one Mo and three of its S neighbours (cut from the upper face).", "series": ["Metals through monolayer 1H-MoS₂ with a vacancy of one Mo and three of its S neighbours (cut from the upper face) (the metal changes)", "Cr through openings in monolayer 1H-MoS₂ (the opening changes)"], "method": "Plane-wave PAW DFT in our DFT code, with a smooth cutoff about 480 eV, Gaussian smearing of 0.01 eV, a dipole correction and a search for lower electronic states at each minimum and top. Structures, and every value that names no other method, are from r²SCAN+rVV10 on Γ alone, at its own lattice constant. The values of HSE06+rVV10, rev-vdW-DF2, RPBE are single points at those structures, and not their own minima or saddles. HSE06's rVV10 has our DFT code's own fitted damping. RPBE has no dispersion. Each value under energies includes the change that r²SCAN+rVV10 gave on a Γ-centred 3×3 k-mesh. The periodic cell is neutral, with one guest, and the sheet free-standing, with no substrate, metal film or field. Energies are static, with no zero-point or thermal terms, and with collinear spin and no spin–orbit coupling.", "search": "The learned potential PET-MAD-S 1.6 proposed the structures: it dropped the atom on up to ten spots of each face (or of one, where they're alike) and put it at 16 random places in the sheet, all within 2.4 Å of the defect's middle, and relaxed 1 way through, of which 1 had its minima relaxed in DFT. The minima and tops given here were then relaxed in r²SCAN+rVV10, with every atom free and the cell fixed, the tops by a climbing elastic band. The atom was also dropped into the widest channel, and straight over the potential's best landing, in r²SCAN+rVV10 itself. The path is the lowest over all those hops, which may be joined through copies by symmetry. Hops that looked far lower than the highest weren't climbed. No path was tried on which the atom stays behind in place of one of the sheet's, so a lower route may exist. The landings and the path were chosen on the coarser k-mesh. In choosing the deepest minimum, one more within 0.15 eV of the lowest was also compared on the finer one.", "lab_check": "The barriers are unchecked, as we found no measured one for a metal's passage through a known opening. Against related measurements, mostly on supported sheets or bulk crystals, r²SCAN+rVV10 missed two of our marks. Taking a top under the free atom's energy plus 0.3 eV as passable, it gave 4 of 5 reported outcomes (3 of them inferred with DFT's help), but not the only one that was blocked, Au at bilayer silica. For K on graphene it gave a binding 46% (0.46 eV) stronger, and a height just over 7% lower, than those on graphite, against marks of 25% and 7%. It met our marks on 6 bond lengths in graphene's holes (1.2% off on average; 4 are EXAFS fits of N-doped carbon powders) and on adatoms' sites and magnetism (5 of 6 right, but not Co's site).", "known_errors": "The search can miss a lower path or minimum. A second one, with other random starts and twice the effort, moved 5 of 58 random cases' barriers by over 0.1 eV: one down by 0.4 eV (53%), and four up by 8 to 14%. Another learned potential led DFT to a barrier over 0.1 eV lower in 2 of 27 (by 4 to 5%), and to such a deeper minimum in 1 of 28 (by 7% of its binding). Cells about twice as large moved 10 barriers by 0.05 eV on average (1.5% of their mean, but 45% of the smallest), and their binding energies by up to 7%, though the cases that depend most on the k-mesh weren't among them. In 4 cases VASP, on the same structures, differed by up to 0.02 eV in the barrier (at most 8%) and up to 0.13 eV in the binding energy (29% of that one).", "definitions": "A minimum counts if the guest has pulled none of the sheet's atoms from its place and lies within 3.2 Å of the defect's axis, or else only where no other was found. A landing is the lowest such one that an atom dropped from that side relaxed into, which can lie within the sheet, or at which the proposed paths stopped at over 2.1 Å from the middle on that side, if the way from there has the same top. A barrier is the path's top over that landing, so it leaves out the energy to get away again afterwards. The binding energy is the free atom's and the empty sheet's, less that of the deepest minimum that counts, which needn't lie on the path. A height is over the sheet's middle plane, as that lies about the atom. The solid metal is antiferromagnetic bcc Cr.", "empty_sheet": {"cell": "Mo26S51", "unstrained_lattice_constant_A": 3.172, "faces_are_alike": false, "widest_straight_channel_radius_to_the_nuclei_A": 1.73, "cell_moment_muB": {"r²SCAN+rVV10": 0.0, "HSE06+rVV10": 0.0, "rev-vdW-DF2": 0.0, "RPBE": 0.0}, "highest_filled_and_lowest_empty_level_from_the_upper_vacuum_eV": {"r²SCAN+rVV10": [-5.88, -4.88], "HSE06+rVV10": [-6.18, -4.74]}, "about": "This is the lowest form that was found from starts near the plain cut. One whose atoms have hopped to other sites could be lower.", "largest_move_as_the_opening_relaxed_A": 2.43, "rebuilt": "Its lowest form that was found, which is used here, has moved one S from a height of -1.6 to 0.8 Å."}, "free_atom_moment_muB": {"r²SCAN+rVV10": 6.0, "HSE06+rVV10": 6.0, "rev-vdW-DF2": 6.0, "RPBE": 6.0}, "outcome": "In r²SCAN+rVV10 the opening holds the atom 3.2 eV more tightly than the perfect sheet does, so getting away costs more than passing.", "energies": {"barrier_from_above_eV": {"r²SCAN+rVV10": 0.19, "HSE06+rVV10": 0.26, "rev-vdW-DF2": 0.13, "RPBE": 0.09}, "barrier_from_below_eV": {"r²SCAN+rVV10": 0.08, "HSE06+rVV10": 0.07, "rev-vdW-DF2": 0.03, "RPBE": 0.06}, "binding_energy_eV": {"r²SCAN+rVV10": 4.55, "HSE06+rVV10": 4.16, "rev-vdW-DF2": 4.88, "RPBE": 4.22}, "top_over_the_free_atom_eV": {"r²SCAN+rVV10": -4.37, "HSE06+rVV10": -3.9, "rev-vdW-DF2": -4.75, "RPBE": -4.12}, "deepest_minimum_over_the_solid_metal_eV": {"r²SCAN+rVV10": -0.8}, "top_over_the_solid_metal_eV": {"r²SCAN+rVV10": -0.62}, "deepest_minimum_over_an_adatom_on_the_perfect_sheet_eV": {"r²SCAN+rVV10": -3.18, "HSE06+rVV10": -2.95, "rev-vdW-DF2": -3.5, "RPBE": -3.38}, "top_over_an_adatom_on_the_perfect_sheet_eV": {"r²SCAN+rVV10": -2.99, "HSE06+rVV10": -2.69, "rev-vdW-DF2": -3.37, "RPBE": -3.29}}, "agreement": {"barrier_from_above": "The 4 functionals span 0.17 eV (89% of r²SCAN+rVV10's value), and agree on the sign.", "binding_energy": "The 4 functionals span 0.72 eV (16% of r²SCAN+rVV10's value), and agree on the sign.", "top_over_the_free_atom": "The 4 functionals span 0.85 eV (19% of r²SCAN+rVV10's value), and agree on the sign."}, "landing_from_above": {"height_A": 0.05, "nearest_neighbours_A": {"S": [2.26, 2.26, 2.27], "Mo": [2.74, 2.74]}, "guest_hirshfeld_moment_muB": 2.73, "guest_bader_charge_e": 0.95, "largest_move_of_a_sheet_atom_A": 0.44, "cell_moment_muB": {"r²SCAN+rVV10": 2.0, "HSE06+rVV10": 2.0, "rev-vdW-DF2": 2.0, "RPBE": 2.0}, "highest_filled_and_lowest_empty_level_from_the_upper_vacuum_eV": {"r²SCAN+rVV10": [-5.83, -5.43], "HSE06+rVV10": [-6.25, -5.27]}}, "landing_from_below": {"height_A": -0.37, "nearest_neighbours_A": {"S": [2.26, 2.26, 2.27], "Mo": [2.9, 3.0, 3.08]}, "guest_hirshfeld_moment_muB": 2.81, "guest_bader_charge_e": 0.96, "largest_move_of_a_sheet_atom_A": 0.68, "cell_moment_muB": {"r²SCAN+rVV10": 2.0, "HSE06+rVV10": 2.0, "rev-vdW-DF2": 0.0, "RPBE": 2.0}, "highest_filled_and_lowest_empty_level_from_the_upper_vacuum_eV": {"r²SCAN+rVV10": [-5.83, -5.43], "HSE06+rVV10": [-6.09, -5.37]}}, "top_of_the_path": {"height_A": -0.19, "nearest_neighbours_A": {"S": [2.25, 2.27, 2.28], "Mo": [2.95, 2.96, 3.05]}, "guest_hirshfeld_moment_muB": 2.83, "guest_bader_charge_e": 0.97, "largest_move_of_a_sheet_atom_A": 0.63, "cell_moment_muB": {"r²SCAN+rVV10": 2.0, "HSE06+rVV10": 2.0, "rev-vdW-DF2": 2.0, "RPBE": 2.0}, "highest_filled_and_lowest_empty_level_from_the_upper_vacuum_eV": {"r²SCAN+rVV10": [-5.74, -5.42], "HSE06+rVV10": [-6.1, -5.34]}, "energy_of_bending_the_sheet_alone_eV": 1.31}, "path": {"about": "From above to below, in r²SCAN+rVV10, without the finer mesh. Energies count from the landing from above, and the images' include the smearing's entropy.", "steps": [{"minimum_eV": 0.0, "height_A": 0.05, "nearest_neighbours_A": {"S": [2.26, 2.26, 2.27], "Mo": [2.74, 2.74]}}, {"hop": "climbed", "top_eV": 0.16, "images_height_A": [0.05, -0.07, -0.08, -0.19, -0.37], "images_eV": [0.0, -0.01, 0.05, 0.16, 0.09], "images_cell_moment_muB": [2.0, 2.0, 2.0, 2.0, 2.0]}, {"minimum_eV": 0.09, "height_A": -0.37, "nearest_neighbours_A": {"S": [2.26, 2.26, 2.27], "Mo": [2.9, 3.0, 3.08]}}], "crosses_this_far_from_the_axis_A": 0.5, "higher_paths_tops_eV": [0.64]}, "structures": {"about": "Cartesian positions in Å, from r²SCAN+rVV10, of the guest and of 24 of the sheet's atoms about its way.", "cell": [[14.276, 8.242, 0.0], [-14.276, 8.242, 0.0], [0.0, 0.0, 17.0]], "empty": ["Mo 3.17 0.05 -0.02", "S 4.70 -0.86 1.54", "S 4.72 -0.91 -1.57", "S -3.02 1.74 1.44", "S -3.20 1.85 -1.69", "S 1.18 -0.68 0.83", "Mo -1.60 2.76 -0.19", "S 0.07 1.60 -1.20", "S -1.56 4.50 1.46", "S -1.61 4.60 -1.66", "Mo 1.65 2.79 -0.08", "S 3.13 1.86 1.53", "S 3.20 1.80 -1.61", "S 1.57 4.56 1.51", "S 1.64 4.57 -1.62", "Mo -1.59 -2.82 -0.08", "S -0.04 -3.64 1.53", "S 0.04 -3.67 -1.61", "Mo 1.54 -2.77 -0.02", "S 3.09 -3.64 1.54", "S 3.15 -3.63 -1.57", "S -4.68 -0.89 1.46", "Mo -3.19 0.00 -0.19", "S -1.35 -0.86 -1.20"], "landing_from_above": ["Cr -0.43 0.25 0.01", "Mo 3.17 0.05 0.00", "S 4.71 -0.85 1.56", "S 4.71 -0.91 -1.55", "S -2.96 1.71 1.43", "S -3.20 1.85 -1.70", "S 1.28 -0.74 1.12", "Mo -1.56 2.75 -0.18", "S 0.06 1.75 -1.61", "S -1.55 4.49 1.46", "S -1.60 4.60 -1.67", "Mo 1.58 2.74 -0.10", "S 3.10 1.87 1.53", "S 3.18 1.79 -1.60", "S 1.54 4.52 1.50", "S 1.62 4.56 -1.62", "Mo -1.58 -2.74 -0.10", "S -0.06 -3.62 1.53", "S 0.04 -3.65 -1.60", "Mo 1.54 -2.77 0.00", "S 3.09 -3.65 1.56", "S 3.15 -3.63 -1.55", "S -4.66 -0.90 1.46", "Mo -3.16 -0.02 -0.18", "S -1.48 -0.92 -1.61"], "landing_from_below": ["Cr 0.22 -0.02 -0.31", "Mo 3.10 -0.01 0.02", "S 4.70 -0.87 1.57", "S 4.67 -0.92 -1.54", "S -3.01 1.74 1.45", "S -3.18 1.84 -1.67", "S 1.37 -0.79 1.47", "Mo -1.55 2.71 -0.16", "S 0.06 1.78 -1.68", "S -1.54 4.48 1.46", "S -1.60 4.56 -1.65", "Mo 1.57 2.74 -0.11", "S 3.09 1.84 1.51", "S 3.16 1.77 -1.59", "S 1.55 4.52 1.48", "S 1.62 4.56 -1.64", "Mo -1.59 -2.74 -0.11", "S -0.04 -3.60 1.51", "S 0.05 -3.62 -1.59", "Mo 1.56 -2.68 0.01", "S 3.10 -3.63 1.56", "S 3.14 -3.59 -1.54", "S -4.66 -0.91 1.47", "Mo -3.15 0.00 -0.15", "S -1.46 -0.89 -1.56"], "top_of_the_path": ["Cr 0.06 0.22 -0.16", "Mo 3.10 -0.01 0.02", "S 4.69 -0.88 1.57", "S 4.66 -0.93 -1.54", "S -2.99 1.73 1.43", "S -3.17 1.84 -1.68", "S 1.33 -0.79 1.43", "Mo -1.52 2.72 -0.18", "S 0.06 1.84 -1.72", "S -1.52 4.48 1.44", "S -1.60 4.58 -1.67", "Mo 1.56 2.76 -0.12", "S 3.08 1.85 1.51", "S 3.15 1.77 -1.59", "S 1.55 4.53 1.47", "S 1.62 4.58 -1.65", "Mo -1.59 -2.77 -0.08", "S -0.06 -3.62 1.54", "S 0.06 -3.63 -1.58", "Mo 1.55 -2.70 0.03", "S 3.10 -3.64 1.57", "S 3.14 -3.58 -1.54", "S -4.65 -0.91 1.47", "Mo -3.14 -0.01 -0.16", "S -1.42 -0.90 -1.48"]}, "run_times": ["relaxation with r²SCAN+rVV10 in our DFT code (3 atoms): 6 s on 8 vCPUs (AMD EPYC).", "starting structures, relaxed by the learned potential PET-MAD-S 1.6 (77 atoms): 66 s on 4 vCPUs (AMD EPYC).", "r²SCAN+rVV10 relaxations in our DFT code, with searches for lower electronic states, 33 runs (77 to 78 atoms): 94 to 1,352 s each on 16 vCPUs (AMD EPYC, Intel Xeon).", "a search for resting places and paths, by the learned potential PET-MAD-S 1.6 (78 atoms): 413 s on 8 vCPUs (AMD EPYC).", "r²SCAN+rVV10 climbing elastic band in our DFT code, with a search for lower electronic states at its top, 4 runs (78 atoms): 1,232 to 2,209 s each on 16 vCPUs (AMD EPYC, Intel Xeon).", "single points in our DFT code, with searches for lower electronic states, by r²SCAN+rVV10, rev-vdW-DF2, RPBE, 6 runs (1 to 78 atoms): 35 to 782 s each on 16 vCPUs (AMD EPYC).", "HSE06+rVV10 single point in our DFT code, started from r²SCAN+rVV10's, with searches for lower electronic states, 5 runs (1 to 78 atoms): 17 to 124 s each on one H200.", "single points in our DFT code, with searches for lower electronic states, by r²SCAN+rVV10 (77 atoms): 348 s on 16 vCPUs (AMD EPYC).", "r²SCAN+rVV10 relaxation of the solid metal in our DFT code (2 atoms): 10 s on 8 vCPUs (AMD EPYC)."]}